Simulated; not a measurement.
{"formula": "Ni1.5Mn1.5V2O8", "space_group": "Cmce", "property": "random alloy", "of": {"alloy": "(Ni1-xMnx)3V2O8", "x": 0.5}, "method": {"name": "r²SCAN+U (U = 1.7 eV on Mn, 2.4 eV on Ni and 1 eV on V) on a special quasirandom cell of 78 atoms, at 0 K and without the entropy of mixing; the gap is HSE06's without spin–orbit coupling, from that cell's highest filled level to its lowest empty one", "program": "The DFT code, and icet 4.0 for the arrangement", "known_error": "In our tests on 44 magnetic insulators of 3d metals, HSE06 missed the measured gap, mostly an edge of absorption, by 0.7 eV on average, and was usually too wide."}, "notes": ["The gap is that of one small arrangement, whose outermost levels may lie on a few atoms, so it can differ in a larger cell.", "r²SCAN+U can choose the wrong magnetic order for an end member, or give one to a crystal that really has none.", "The distances are means over each shared site's 6 nearest atoms.", "Ni is spread evenly over 2 kinds of site, though real atoms may prefer one.", "The formation energy is relative to Mn's fitted energy, Ni's fitted energy, V's fitted energy and O₂'s fitted energy."], "values": {"band_gap_eV": 2.93, "mixing_energy_meV_per_atom": 4.4, "interaction_parameter_eV_per_shared_site": 0.076, "formation_energy_eV_per_atom": -2.094, "net_spin_moment_μB_per_atom": null, "mean_sizes_of_spin_moments_in_atomic_spheres_μB": {"Mn": 4.1, "Ni": 1.69}, "density_g_per_cm3": 4.54, "volume_Å3_per_atom": 11.26, "volume_above_vegards_law_percent": -0.2, "mean_nearest_neighbour_distances_Å": {"Ni–O": 2.07, "Mn–O": 2.15}}, "structure": {"cell": {"a": 6.061, "b": 11.569, "c": 8.353}, "sites": [[{"Ni": 0.5, "Mn": 0.5}, "4a", 0, 0, 0], [{"Ni": 0.5, "Mn": 0.5}, "8e", 0.25, 0.1334, 0.25], ["V", "8f", 0, 0.1225, 0.6189], ["O", "8f", 0, -0.0009, 0.248], ["O", "8f", 0, 0.2513, 0.2269], ["O", "16g", 0.2291, 0.1181, 0.501]], "relaxed_in": "r²SCAN+U", "starting_structure": "one between the relaxed Ni3V2O8 and Mn3V2O8, both begun in the structure of Ni3V2O8, which is a measured one from the Crystallography Open Database"}, "ground_state": {"method": "r²SCAN+U", "program": "dft", "energy_above_hull_meV_per_atom": 4}, "notes_on_the_results": {"notes": ["The cell's spins were started in the ferrimagnetic order that was found for Mn3V2O8, but any on Ni as they lie in Ni3V2O8. No other start was tried, so a lower state may exist, and a real alloy's spins may be disordered. The mixing energy is taken from each end member's own lowest state, which for Ni3V2O8 is ferrimagnetic.", "The cell's net moment of 0.12 μB per atom doesn't count as a value, since it depends on how this one arrangement shares the atoms between the two directions of spin.", "The structure is the supercell's average, in Ni3V2O8's symmetry, and the atoms lie up to 0.10 Å from its sites. A learned potential took the relaxation's first steps, and DFT finished it."]}, "run_times": {"this_property": ["The learned potential PET-OMat, first guess at the structure, which DFT may not use, 2 runs (26 atoms): 10 to 11 s each on 4 vCPUs.", "r²SCAN+U single point, 11 runs (26 atoms): from 9 s (45 k-points, light settings) to 3.4 min (160 k-points, spin-polarised) on 4 vCPUs, summing to 8.0 min.", "r²SCAN+U single point, 15 runs (spin-polarised, light settings): from 10 s (26 atoms, 45 k-points) to 37 s (52 atoms, 24 k-points) on 16 vCPUs, summing to 5.0 min.", "r²SCAN+U relaxation (26 atoms, 45 k-points, spin-polarised, 6 steps): 1.9 min on 4 vCPUs (AMD EPYC 7R43).", "r²SCAN+U single point with band energies (26 atoms, 160 k-points, bands at 64 k-points, spin-polarised): 2.6 min on 4 vCPUs (Intel Xeon Platinum 8259CL).", "r²SCAN+U single point with band energies, 2 runs (26 atoms, 160 k-points, spin-polarised): 17 s (bands at 27 k-points) and 31 s (bands at 17 k-points) on 16 vCPUs.", "r²SCAN+U single point, 6 runs (26 atoms, 36 k-points, spin-polarised): from 20 s to 34 s (light settings) on 4 vCPUs, summing to 2.8 min.", "r²SCAN+U single point, 19 runs (spin-polarised): from 6 s (26 atoms, 36 k-points, light settings) to 4.2 min (78 atoms, 48 k-points) on 16 vCPUs (Intel Xeon), summing to 9.3 min.", "r²SCAN+U relaxation, 4 runs (spin-polarised): from 13 s (26 atoms, 36 k-points, 5 steps) to 5.0 min (78 atoms, 3×3×3 k-mesh, 4 steps) on 16 vCPUs (Intel Xeon), summing to 5.9 min.", "r²SCAN+U single point with band energies, 5 runs (spin-polarised): from 20 s (26 atoms, 144 k-points, bands at 18 k-points) to 5.9 min (78 atoms, 48 k-points, bands at 38 k-points) on 16 vCPUs (Intel Xeon), summing to 13 min.", "The learned potential PET-OMat, relaxations of the shaken end members, with the choice of their supercell (78 atoms): 32 s on 4 vCPUs (Intel Xeon).", "icet and the learned potential PET-OMat, search for a special quasirandom structure, and its relaxation to start DFT from (78 atoms): 34 s on 4 vCPUs (Intel Xeon).", "HSE06 single point with band energies (78 atoms, 8 k-points, bands at 1 k-point, spin-polarised): 3.7 min on 32 vCPUs (Intel Xeon).", "Together these used 12 vCPU-hours.", "Its runs, timed or not, include those on its pure end members."]}}